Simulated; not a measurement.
{"subject": "A step of wet etching: the Si–O bond of Si(CH₃)₂F–OSiH₃, attacked in water by F⁻, with 3 further water molecules", "context": "The cluster is a free molecule that stands for one site of a low-k organosilicate, with no lattice to hold it. The etchant is met in ammonium fluoride and buffered HF. Clusters and etchants are crossed systematically, so this needn't be a workable etch, and one step's rate isn't a film's etch rate.", "cluster_smiles": "C[Si:1](C)(F)[O:2][SiH3]", "etchant_smiles": "[F-:3]", "numbered_atoms": "1 is the centre, 2 leaves it, and 3 or an atom like it attacks. Protons on N, O, S and halogens are free to move, so the names are of the starting forms.", "total_charge": -1, "method": {"search": "A learned potential (OrbMol-v2), with a correction for the solvent that we fitted to DFT, searched at random for the complexes, intermediates and saddles, with protons passing directly or by way of the other molecules. It kept only paths on which the named etchant breaks the named bond, though a water may bind the centre too, and which leave the cluster's other bonds whole. So an attack by another of the molecules, on another bond or on a capping group may be faster. Most of that search ran on a quicker network that we taught to copy the potential, which then refined the lowest. All structures are closed shells, so no path by way of radicals, or of the solid's own electrons and holes, was searched.", "structures_and_vibrations": "B3LYP-D4 in PySCF, in a C-PCM continuum of water with SMD's radii (but at least 2 Å for metals), then converged the lowest candidates, followed each saddle downhill to both its ends by relaxations in short steps, and gave the vibrations, by differences of its forces. Its basis is def2-SVP on H to F, and def2-TZVP on heavier atoms without the main groups' f functions, with diffuse functions on N, chalcogens and halogens. Every structure, vibration and energy here is from DFT or beyond. ", "energies": "Final energies are single points by PySCF, in the def2-TZVPD basis with density fitting, in SMD's continuum of water at 25 °C, with SMD18's radii for Br and I and at least 2 Å for each metal. Elements past Kr have def2's scalar-relativistic core potentials, and there is no other relativity, no spin–orbit coupling and no counterpoise correction. The second continuum is C-PCM, with 1.2 times the van der Waals radii (1.32 Å for H, and at least 2.4 Å for metals) and no surface tensions. The values in a vacuum are on the same structures. There most ions with two or more negative charges don't bind their last electrons, which only the basis holds in. CCSD(T) is a composite estimate of its basis limit in a vacuum, with ωB97M-V's solvation energy added: Hartree–Fock in quadruple zeta, MP2's correlation extrapolated from triple and quadruple zeta (both by PySCF), and Psi4's DLPNO-CCSD(T) less its local MP2 in triple zeta, with its normal cut-offs, but for a tight one on pairs and looser ones on triples. The bases are jun-cc-pV(n+d)Z for H, B to F and Al to Cl, cc-pwCVnZ for the d block, and aug-cc-pwCVnZ less its highest diffuse shell for the heavier p block, with core potentials from Cu on. The d block's outer cores and the heavier p block's d shells are correlated, and other cores are frozen. On 14 small reactions of ours, the local approximation was 0.014 eV (0.6% of their mean size) from canonical CCSD(T) on average, and at most 0.04 eV (3%), and bound every complex a little too weakly.", "charges_and_bond_orders": "Charges, Wiberg's bond orders (both in intrinsic atomic orbitals) and frontier levels are ωB97M-V's in SMD. Atoms are numbered by their lines in that point's own structure, and angles are in degrees.", "free_energies": "A free energy adds to each method's energy the zero-point and thermal terms of a rigid rotor and harmonic oscillator, with Grimme's free-rotor entropy for soft modes, at 1 mol/L. Each state is the lowest arrangement that was found for it, with no symmetry number or entropy of conformers, so values are for one bond. Changes of conformer and of hydrogen bonds, the moves of protons away from an intermediate's centre or within the reactants' and products' complexes, and a metal's uptake of water are all taken to be fast.", "barriers_and_rates": "The barrier is the largest rise in free energy along the path, from the separate reactants, their complex, or any intermediate that is reached before that rise's top. B3LYP-D4, with estimated thermal terms, judges which minima off the path are so reached. But where such a minimum seemed deep enough to raise the barrier, and its way in lay within about 30 kJ/mol of that top, ωB97M-V at 25 °C settles it for all methods. Every method's barrier is along the path that is lowest by ωB97M-V, which needn't be its own lowest. Rates are Eyring's, with no tunnelling or recrossing. The continuum is that of pure water at 25 °C at every temperature, which is a rough stand-in for a hot or concentrated bath, and its own entropy is counted in the energy. Bringing molecules together costs a gas's entropy here, so a barrier from the separate reactants probably grows too fast with temperature, by roughly 15 kJ/mol in 100 K, and these rates give no reliable activation energy."}, "known_errors": "These calculations missed their check against measurements, in every method. On 31 measured rates of molecules in water, ωB97M-V's barriers are 13 kJ/mol (17%) off on average, which is over a hundredfold in rate. It orders 49 of 53 clearly different pairs of molecules' rates rightly, but its differences are about as far off as the measured ones are large. Against 19 etch rates of Si, Ge and their compounds, each taken as one site's barrier, it's 27 kJ/mol (30%) off, and orders only 16 of 21 clear pairs rightly, so it doesn't predict selectivities. Its 22 activation energies are 30 kJ/mol (51%) too low on average. No molecule tested an oxidation, fluoride's attack on Si, or any bond of Si or Ge but Si–O, and nothing tested HfO₂, ZrO₂, a low-k film or any III–V compound but AlN. For Si–O bonds, ωB97M-V's barriers are 13 kJ/mol (19%) too high on average for four methylsiloxanes with H₃O⁺ and OH⁻, but 30 (30%) too low against six etch rates of silica. In our own tests, three new searches in place of the one, with an earlier and less thorough way of following them up, moved 102 barriers by 4 kJ/mol (6%) on average, 13 of them by over 10, and by at most 26. Converging and vibrating the structures again in a triple-zeta basis on every atom moved 21 smaller cases' barriers by 1.2 kJ/mol (1.4%) on average, and by at most 4. The forces leave out the grid's response. Adding it, on a finer grid, moved 34 structures' free energies by 0.3 kJ/mol on average (0.4% of a typical barrier), and by at most 3.", "separate_reactants": {"about": "The zero of every level is the cluster alone at 1 mol/L, and the etchant together with its waters at 1 mol/L, each in the continuum.", "cluster": {"centre": "Si2", "centre's_charge": 1.8, "centre's_neighbours": [{"atoms": "Si2–O5", "group": "O(Si), which leaves", "length_ang": 1.638, "bond_order": 0.74, "charge": -1.01, "hydrogen_bonds_accepted": 0}, {"atoms": "Si2–C1", "group": "CH₃", "length_ang": 1.844, "bond_order": 0.83, "charge": -0.94, "angle_from_the_leaving_atom": 110}, {"atoms": "Si2–C3", "group": "CH₃", "length_ang": 1.846, "bond_order": 0.82, "charge": -0.94, "angle_from_the_leaving_atom": 111}, {"atoms": "Si2–F4", "group": "F", "length_ang": 1.638, "bond_order": 0.61, "charge": -0.6, "hydrogen_bonds_accepted": 0, "angle_from_the_leaving_atom": 105}], "highest_filled_eV": -10.592, "lowest_empty_eV": 0.923}, "etchant_with_its_waters": {"molecules": "F⁻ + 3 H₂O", "highest_filled_eV": -11.043, "imaginary_modes_counted_as_real_per_cm": ["44i"]}}, "mechanism": "associative: the centre takes a new group, and the bond breaks afterwards", "lowest_path_found": [{"point": "the reactants' complex", "molecules": "Si₂C₂H₉OF + F⁻ + 3 H₂O", "free_energy_at_25_C_kJ_per_mol": {"ωB97M-V": 40.3, "PBE0-D3(BJ)": 40.3, "r²SCAN-D4": 37.3, "LC-ωPBE-D3(BJ)": 43.0, "CCSD(T)": 43.1, "ωB97M-V in C-PCM": 47.7}, "energy_without_thermal_terms_by_ωB97M-V_kJ_per_mol": -25.7, "centre": "Si2", "centre's_charge": 1.77, "centre's_neighbours": [{"atoms": "Si2–O5", "group": "O(Si), which leaves", "length_ang": 1.648, "bond_order": 0.73, "charge": -1.0, "hydrogen_bonds_accepted": 1}, {"atoms": "Si2–C1", "group": "CH₃", "length_ang": 1.84, "bond_order": 0.84, "charge": -0.93, "angle_from_the_leaving_atom": 110}, {"atoms": "Si2–C3", "group": "CH₃", "length_ang": 1.844, "bond_order": 0.83, "charge": -0.93, "angle_from_the_leaving_atom": 111}, {"atoms": "Si2–F4", "group": "F", "length_ang": 1.643, "bond_order": 0.6, "charge": -0.58, "hydrogen_bonds_accepted": 1, "angle_from_the_leaving_atom": 105}]}, {"point": "saddle 1", "what": "Between the two ends of its descents, Si2–F7 forms.", "unstable_mode_per_cm": "81i", "that_mode_mostly_changes": ["Si2–F7"], "free_energy_at_25_C_kJ_per_mol": {"ωB97M-V": 47.7, "PBE0-D3(BJ)": 57.0, "r²SCAN-D4": 47.6, "LC-ωPBE-D3(BJ)": 58.7, "CCSD(T)": 54.6, "ωB97M-V in C-PCM": 47.8}, "energy_without_thermal_terms_by_ωB97M-V_kJ_per_mol": -26.1, "centre": "Si2", "centre's_charge": 1.75, "centre's_neighbours": [{"atoms": "Si2–O5", "group": "O(Si), which leaves", "length_ang": 1.659, "bond_order": 0.72, "charge": -1.01, "hydrogen_bonds_accepted": 0}, {"atoms": "Si2–C1", "group": "CH₃", "length_ang": 1.862, "bond_order": 0.81, "charge": -0.92, "angle_from_the_leaving_atom": 116}, {"atoms": "Si2–C3", "group": "CH₃", "length_ang": 1.862, "bond_order": 0.81, "charge": -0.92, "angle_from_the_leaving_atom": 117}, {"atoms": "Si2–F4", "group": "F", "length_ang": 1.683, "bond_order": 0.54, "charge": -0.64, "hydrogen_bonds_accepted": 0, "angle_from_the_leaving_atom": 96}, {"atoms": "Si2–F7", "group": "F", "length_ang": 2.314, "bond_order": 0.15, "charge": -0.66, "hydrogen_bonds_accepted": 2, "angle_from_the_leaving_atom": 80}]}, {"point": "intermediate 1", "what": "an adduct", "molecules": "Si₂C₂H₉OF₂⁻ + 3 H₂O", "free_energy_at_25_C_kJ_per_mol": {"ωB97M-V": 35.3, "PBE0-D3(BJ)": 45.2, "r²SCAN-D4": 36.9, "LC-ωPBE-D3(BJ)": 46.3, "CCSD(T)": 41.0, "ωB97M-V in C-PCM": 35.8}, "energy_without_thermal_terms_by_ωB97M-V_kJ_per_mol": -34.6, "centre": "Si2", "centre's_charge": 1.74, "centre's_neighbours": [{"atoms": "Si2–O5", "group": "O(Si), which leaves", "length_ang": 1.681, "bond_order": 0.69, "charge": -1.01, "hydrogen_bonds_accepted": 0}, {"atoms": "Si2–C1", "group": "CH₃", "length_ang": 1.873, "bond_order": 0.8, "charge": -0.91, "angle_from_the_leaving_atom": 118}, {"atoms": "Si2–C3", "group": "CH₃", "length_ang": 1.873, "bond_order": 0.8, "charge": -0.91, "angle_from_the_leaving_atom": 118}, {"atoms": "Si2–F4", "group": "F", "length_ang": 1.725, "bond_order": 0.49, "charge": -0.67, "hydrogen_bonds_accepted": 0, "angle_from_the_leaving_atom": 91}, {"atoms": "Si2–F7", "group": "F", "length_ang": 1.975, "bond_order": 0.29, "charge": -0.62, "hydrogen_bonds_accepted": 2, "angle_from_the_leaving_atom": 85}]}, {"point": "saddle 2", "what": "Between the two ends of its descents, Si2–O5 breaks.", "unstable_mode_per_cm": "60i", "that_mode_mostly_changes": ["Si2–O5"], "free_energy_at_25_C_kJ_per_mol": {"ωB97M-V": 72.0, "PBE0-D3(BJ)": 75.2, "r²SCAN-D4": 64.9, "LC-ωPBE-D3(BJ)": 82.9, "CCSD(T)": 76.3, "ωB97M-V in C-PCM": 71.5}, "energy_without_thermal_terms_by_ωB97M-V_kJ_per_mol": 6.5, "centre": "Si2", "centre's_charge": 1.81, "centre's_neighbours": [{"atoms": "Si2–O5", "group": "O(Si), which leaves", "length_ang": 2.714, "bond_order": 0.1, "charge": -1.04, "hydrogen_bonds_accepted": 2}, {"atoms": "Si2–C1", "group": "CH₃", "length_ang": 1.847, "bond_order": 0.83, "charge": -0.92, "angle_from_the_leaving_atom": 82}, {"atoms": "Si2–C3", "group": "CH₃", "length_ang": 1.85, "bond_order": 0.83, "charge": -0.92, "angle_from_the_leaving_atom": 79}, {"atoms": "Si2–F4", "group": "F", "length_ang": 1.656, "bond_order": 0.58, "charge": -0.61, "hydrogen_bonds_accepted": 0, "angle_from_the_leaving_atom": 173}, {"atoms": "Si2–F7", "group": "F", "length_ang": 1.626, "bond_order": 0.63, "charge": -0.58, "hydrogen_bonds_accepted": 0, "angle_from_the_leaving_atom": 75}]}, {"point": "the products' complex", "molecules": "SiC₂H₇OF₂⁻ + SiH₄O + 2 H₂O", "free_energy_at_25_C_kJ_per_mol": {"ωB97M-V": 47.2, "PBE0-D3(BJ)": 56.6, "r²SCAN-D4": 47.1, "LC-ωPBE-D3(BJ)": 58.2, "CCSD(T)": 52.6, "ωB97M-V in C-PCM": 46.1}, "energy_without_thermal_terms_by_ωB97M-V_kJ_per_mol": -28.5, "centre": "Si2", "centre's_charge": 1.75, "centre's_neighbours": [{"atoms": "Si2–O5", "group": "OH(Si), which leaves", "length_ang": 3.778, "bond_order": 0, "charge": -0.94, "hydrogen_bonds_accepted": 0}, {"atoms": "Si2–C1", "group": "CH₃", "length_ang": 1.877, "bond_order": 0.79, "charge": -0.92}, {"atoms": "Si2–C3", "group": "CH₃", "length_ang": 1.876, "bond_order": 0.79, "charge": -0.91}, {"atoms": "Si2–F4", "group": "F", "length_ang": 1.766, "bond_order": 0.46, "charge": -0.68, "hydrogen_bonds_accepted": 0}, {"atoms": "Si2–F7", "group": "F", "length_ang": 1.811, "bond_order": 0.4, "charge": -0.63, "hydrogen_bonds_accepted": 1}, {"atoms": "Si2–O9", "group": "OH", "length_ang": 1.723, "bond_order": 0.65, "charge": -0.84, "hydrogen_bonds_accepted": 2}]}], "barrier": {"at_25_C_kJ_per_mol": {"ωB97M-V": 72.0, "PBE0-D3(BJ)": 75.2, "r²SCAN-D4": 64.9, "LC-ωPBE-D3(BJ)": 82.9, "CCSD(T)": 76.3, "ωB97M-V in C-PCM": 71.5}, "range_over_the_methods_kJ_per_mol": 18.0, "that_range_as_percent_of_ωB97M-V's_barrier": 25, "by_ωB97M-V_it_runs": "from the separate reactants to saddle 2", "its_parts_by_ωB97M-V_kJ_per_mol": {"energy_in_a_vacuum": -53.1, "the_continuum": 59.7, "zero_point_energy": 8.3, "thermal_enthalpy": -2.9, "minus_T_times_entropy": 60.0}, "the_same_rise_by_the_structures'_B3LYP-D4_kJ_per_mol": 85.5}, "rates": [{"celsius": 25, "barrier_by_ωB97M-V_kJ_per_mol": 72.0, "log10_of_the_rate_per_second_with_1_mol_per_L_of_etchant": {"ωB97M-V": 0.2, "PBE0-D3(BJ)": -0.4, "r²SCAN-D4": 1.4, "LC-ωPBE-D3(BJ)": -1.7, "CCSD(T)": -0.6, "ωB97M-V in C-PCM": 0.3}, "log10_of_the_dilute_rate_constant_from_the_separate_reactants_by_ωB97M-V_L_per_mol_s": 0.2}, {"celsius": 80, "barrier_by_ωB97M-V_kJ_per_mol": 82.9, "log10_of_the_rate_per_second_with_1_mol_per_L_of_etchant": {"ωB97M-V": 0.6, "PBE0-D3(BJ)": 0.1, "r²SCAN-D4": 1.7, "LC-ωPBE-D3(BJ)": -1.0, "CCSD(T)": 0.0, "ωB97M-V in C-PCM": 0.7}}], "net_reaction": {"about": "That bond's reaction with the neutral reagent, between separate molecules in the continuum with no explicit water, each at 1 mol/L but for water, which is pure. Against eight measured equilibria, ωB97M-V's net reactions are 28 kJ/mol (109%) too favourable for the four in which HF replaces a borate's OH, and 6 (47%) off on average for the rest. Against the NBS tables (Wagman et al., J. Phys. Chem. Ref. Data 11, Suppl. 2, 1982), ωB97M-V in SMD hydrates a lone HF 14 kJ/mol (43%) too weakly, and a water 4 kJ/mol (16%) too strongly, which by itself makes the side with HF too high.", "smiles": "C[Si](C)(F)O[SiH3] + F >> C[Si](C)(F)F + O[SiH3]", "free_energy_at_25_C_kJ_per_mol": {"ωB97M-V": -32.0, "PBE0-D3(BJ)": -29.9, "r²SCAN-D4": -34.8, "LC-ωPBE-D3(BJ)": -28.6, "CCSD(T)": -29.8, "ωB97M-V in C-PCM": -28.3}, "energy_without_thermal_terms_by_ωB97M-V_kJ_per_mol": -26.8}, "starts_in_the_search": 10680, "series": ["Si–OSiH₃, with F or CH₃ on the centre, in which what changes is the number of CH₃ groups on the centre", "Si(CH₃)₂F–OSiH₃ with each etchant"], "structures_ang": {"the separate cluster": ["C 0.854 1.786 1.025", "Si 0.630 0.085 0.349", "C -0.235 -1.114 1.454", "F 2.125 -0.522 0.061", "O -0.094 0.168 -1.118", "Si -0.979 -0.533 -2.313", "H -0.127 2.251 1.215", "H 1.411 1.756 1.975", "H 1.407 2.421 0.315", "H 0.296 -1.211 2.414", "H -0.294 -2.110 0.986", "H -1.261 -0.769 1.661", "H -0.070 -1.138 -3.316", "H -1.860 -1.585 -1.748", "H -1.803 0.515 -2.959"], "the reactants' complex": ["C 0.893 1.320 1.559", "Si 0.211 -0.361 1.249", "C 0.412 -1.587 2.611", "F -1.403 -0.198 0.989", "O 0.805 -0.948 -0.172", "Si 0.916 -2.355 -1.044", "F -1.143 1.754 -2.587", "O 1.365 1.263 -2.088", "O -2.272 -0.474 -1.848", "O -1.872 3.148 -0.522", "H 0.435 1.757 2.461", "H 0.702 1.990 0.707", "H 1.982 1.264 1.718", "H -0.048 -1.215 3.540", "H -0.059 -2.549 2.351", "H 1.483 -1.767 2.804", "H -0.262 -3.212 -0.773", "H 2.152 -3.071 -0.651", "H 0.975 -1.998 -2.477", "H 0.410 1.461 -2.299", "H 1.311 0.565 -1.414", "H -2.118 -0.486 -0.890", "H -1.840 0.372 -2.150", "H -1.580 2.609 -1.311", "H -1.457 2.717 0.238"], "saddle 1": ["C 2.482 0.109 0.268", "Si 1.037 0.938 1.099", "C -0.199 -0.065 2.067", "F 1.825 1.703 2.374", "O 0.490 2.330 0.382", "Si -0.213 2.736 -1.049", "F -0.131 0.057 -0.694", "O 0.497 -2.361 -1.384", "O -2.047 -3.174 -0.500", "O -2.662 -0.432 -0.367", "H 2.398 -0.986 0.355", "H 2.519 0.354 -0.804", "H 3.432 0.417 0.732", "H -1.188 0.418 2.039", "H 0.109 -0.149 3.121", "H -0.310 -1.076 1.650", "H 0.549 2.264 -2.228", "H -0.189 4.225 -1.079", "H -1.633 2.327 -1.144", "H 1.248 -2.635 -0.837", "H 0.312 -1.417 -1.112", "H -2.389 -2.255 -0.430", "H -1.122 -3.032 -0.802", "H -1.703 -0.188 -0.499", "H -3.115 -0.109 -1.159"], "intermediate 1": ["C -0.111 -1.000 2.439", "Si 0.044 0.709 1.686", "C 1.695 1.522 1.337", "F -0.268 1.566 3.150", "O -1.319 1.374 0.961", "Si -2.015 1.273 -0.520", "F 0.297 -0.226 -0.036", "O 1.604 0.435 -2.242", "O -0.637 -2.557 -0.882", "O 0.497 -1.905 -3.392", "H -1.013 -1.500 2.048", "H 0.749 -1.629 2.163", "H -0.186 -0.969 3.536", "H 2.031 2.164 2.165", "H 2.471 0.762 1.146", "H 1.624 2.142 0.428", "H -2.486 -0.098 -0.840", "H -1.123 1.750 -1.606", "H -3.205 2.163 -0.488", "H 1.137 0.258 -1.389", "H 1.180 1.234 -2.590", "H -1.603 -2.482 -0.897", "H -0.328 -1.699 -0.499", "H 0.051 -2.222 -2.576", "H 0.915 -1.065 -3.101"], "saddle 2": ["C -0.193 1.562 1.883", "Si -0.378 -0.271 1.769", "C 1.070 -1.421 1.717", "F -1.100 -0.627 3.215", "O 0.520 0.172 -0.754", "Si 2.047 0.570 -1.063", "F -1.602 -0.739 0.805", "O -0.391 -2.027 -1.820", "O -1.435 1.735 -1.468", "O -2.602 -0.512 -2.682", "H -1.177 2.042 1.747", "H 0.170 1.822 2.891", "H 0.501 1.970 1.139", "H 0.991 -2.114 0.867", "H 2.010 -0.859 1.609", "H 1.125 -2.007 2.648", "H 2.907 -0.619 -1.364", "H 2.713 1.275 0.078", "H 2.186 1.487 -2.240", "H -0.629 -2.617 -1.091", "H -0.014 -1.199 -1.374", "H -1.870 2.027 -0.654", "H -0.656 1.162 -1.158", "H -2.300 0.332 -2.277", "H -1.891 -1.142 -2.427"], "the products' complex": ["C -1.703 1.952 -0.408", "Si -0.180 1.383 0.529", "C -0.179 1.148 2.390", "F 0.505 3.008 0.623", "O 2.232 -1.496 0.125", "Si 1.278 -2.683 0.756", "F -0.669 -0.346 0.307", "O 0.691 -0.024 -2.974", "O 1.216 0.920 -0.369", "O -1.563 -1.412 -1.960", "H -1.916 3.022 -0.262", "H -2.592 1.371 -0.117", "H -1.549 1.786 -1.489", "H -1.062 0.578 2.719", "H 0.708 0.559 2.681", "H -0.146 2.100 2.941", "H 0.199 -3.111 -0.169", "H 0.679 -2.307 2.062", "H 2.186 -3.838 0.973", "H -0.106 -0.562 -2.781", "H -1.386 -2.363 -1.903", "H 1.866 1.635 -0.434", "H -1.269 -1.053 -1.089", "H 1.833 -0.602 -0.057", "H 0.926 0.338 -2.093"]}, "run_times": ["search by a learned potential (OrbMol-v2) plus a model of solvation (25 atoms): 671 s on 32 vCPUs (AMD EPYC).", "convergence of saddles, with the descents to their ends, by B3LYP-D4 in C-PCM water, in PySCF, 2 runs (25 atoms): 485 to 518 s each on 8 vCPUs (AMD EPYC).", "relaxation of the lowest candidates by B3LYP-D4 in C-PCM water, in PySCF, 3 runs (25 atoms): 264 to 427 s each on 8 vCPUs (AMD EPYC, Intel Xeon).", "vibrations by B3LYP-D4 in C-PCM water, in PySCF, 6 runs (15 to 25 atoms): 158 to 720 s each on 16 vCPUs (AMD EPYC, Intel Xeon).", "search by a learned potential (OrbMol-v2) plus a model of solvation, 3 runs (10 to 15 atoms): 12 to 170 s each on 16 vCPUs (AMD EPYC, Intel Xeon).", "relaxation of the lowest candidates by B3LYP-D4 in C-PCM water, in PySCF, 5 runs (2 to 15 atoms): 12 to 198 s each on 4 vCPUs (AMD EPYC, Intel Xeon).", "vibrations by B3LYP-D4 in C-PCM water, in PySCF, 4 runs (2 to 11 atoms): 7 to 118 s each on 4 vCPUs (AMD EPYC, Intel Xeon).", "search by a learned potential (OrbMol-v2) plus a model of solvation, 2 runs (2 to 6 atoms): 11 to 18 s each on 4 vCPUs (AMD EPYC).", "def2-TZVPD single points in PySCF, in four functionals in SMD water, and in ωB97M-V also in C-PCM and a vacuum, 10 runs (2 to 25 atoms): 11 to 860 s each on 4 vCPUs (AMD EPYC, Intel Xeon)."]}